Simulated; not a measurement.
{"material": "amorphous Y₀.₈Zr₀.₂O₁.₆ on GaSb", "family": "amorphous insulators on silicon, germanium and other cubic channels", "design": {"channel": "GaSb", "host": "Y", "guest": "Zr", "share": 0.2, "nitrogen": 0}, "what": "one periodic stack of partly crystallised Y₀.₈Zr₀.₂O₁.₆ and GaSb(001), with two interfaces", "formula": "Ga48Y44Zr11O100Sb40", "method": "A stack is periodic, with two abrupt interfaces on GaSb(001), and has no native oxide, interlayer, hydrogen or fixed charge. Both of the channel's faces end in Ga. The insulator has just enough extra anions to take the electrons of the faces' cut bonds. The insulator was melted and quenched between the faces by the learned potential PET-MAD, with every mass set to 25 u, under restraints that keep the channel whole, its back bonds free of anions, the anions apart and the film unpolarised. Then r²SCAN relaxed it for up to about eight steps at one k-point, with the channel's inner planes held, and lined up the two sides by the potentials at their atoms. The insulator's edges are medians over 6 cells of the glass alone, which PET-MAD quenched and r²SCAN relaxed. They are from PBE0 with 1/ε∞ of exact exchange, in one snapshot of PET-MAD's zero-point and 300 K vibrations. The channel's edges are HSE06's at r²SCAN's lattice, with the valence edge raised as spin–orbit coupling raises r²SCAN's. The code is our DFT code, but for the channel's lattice and spin–orbit shift and the glass's ε∞, which are VASP's.", "check_against_measurements": {"summary": "This method failed its check, against internal photoemission from one group on 12 channels and photoemission from seven groups on silicon. Between channels, a change in the insulator's conduction edge over the channel's valence edge was 0.68 eV off (root mean square), where 0.5 was allowed and predicting no change gives 0.70. A change of insulator was 0.69 eV off for electrons, against 0.64, and 0.87 for holes, against 0.92. Without silica, both were about twice as far off as predicting no change. Against internal photoemission, the conduction edges of insulators other than silica lay 0.5 eV too low on silicon, on average, and 0.5 eV too high on germanium. Barriers for holes were 0.7 eV too high on average, and Al₂O₃'s and HfO₂'s on silicon 0.9 to 2.3 eV too high. Nine of the alloy channels weren't compared, SiGe among them. The channel's gap, which the barrier for electrons subtracts, is unchecked, as are the density, the permittivity and the bonds.", "properties": {}}, "caveats": ["The potential feels no long-range field, and it sets where the ions near the interface end up, and so the interface's dipole. Melting eight pairs again in r²SCAN moved their mean barriers by up to 0.7 eV, and the standard errors leave that out.", "A stack has a gap if r²SCAN gives it over 0.3 eV at its one k-point. The others are averaged in, and the mean is unsound if they are the majority.", "By our own rule, a cell is partly crystallised if its cations' strongest Bragg peak is over half a perfect crystal's. Glassy ones have 0.15 to 0.4 of it, and some lie between.", "The hybrid's gaps of these glasses can miss those of real films by about 2 eV either way. Silica's is 9.9 eV against a measured 8.9 (Afanas'ev and Stesmans, 2000)."], "this_stack": {"electron_barrier_ev": 2.286, "hole_barrier_ev": 2.804, "r2scan_gap_at_one_k_point_ev": 1.072}, "mean_of_all_stacks": {"electron_barrier_ev": 1.98, "hole_barrier_ev": 3.11, "percent_with_a_gap": 100.0}, "partly_crystallised": true, "strongest_bragg_peak_of_the_cations": 0.573, "mean_atom_of_the_channel_faces": {"bonds_to_insulator_anions": 2.0, "bonds_to_insulator_cations": 0.0, "bonds_along_the_face": 0.0, "share_with_under_four_bonds": 0.0}, "largest_force_left_ev_angstrom": 0.055, "quench_ps": 13.8, "structure_from_learned_potential": {"lattice_angstrom": [[12.272, 0.0, 0.0], [0.0, 12.272, 0.0], [0.0, 0.0, 32.344]], "sites_fractional": [["Ga", 0.9661, 0.9762, 0.4793], ["Ga", 0.2612, 0.2628, 0.4782], ["Ga", 0.9702, 0.4771, 0.4771], ["Ga", 0.2654, 0.7903, 0.4738], ["Ga", 0.4694, 0.9914, 0.4724], ["Ga", 0.7625, 0.2798, 0.4855], ["Ga", 0.4626, 0.4466, 0.4799], ["Ga", 0.7651, 0.7842, 0.4724], ["Sb", 0.1239, 0.379, 0.4309], ["Sb", 0.3662, 0.1306, 0.4253], ["Sb", 0.1173, 0.8843, 0.4263], ["Sb", 0.3709, 0.6208, 0.4349], ["Sb", 0.6241, 0.3744, 0.4305], ["Sb", 0.8635, 0.1281, 0.4343], ["Sb", 0.6174, 0.8822, 0.4263], ["Sb", 0.8633, 0.6213, 0.4288], ["Ga", 0.9997, 0.2479, 0.383], ["Ga", 0.248, 0.0005, 0.3782], ["Ga", 0.9967, 0.746, 0.3809], ["Ga", 0.2488, 0.5035, 0.3817], ["Ga", 0.5026, 0.25, 0.3803], ["Ga", 0.749, 0.0038, 0.3803], ["Ga", 0.4967, 0.7432, 0.3819], ["Ga", 0.7446, 0.498, 0.3795], ["Sb", 0.125, 0.125, 0.332], ["Sb", 0.375, 0.375, 0.332], ["Sb", 0.125, 0.625, 0.332], ["Sb", 0.375, 0.875, 0.332], ["Sb", 0.625, 0.125, 0.332], ["Sb", 0.875, 0.375, 0.332], ["Sb", 0.625, 0.625, 0.332], ["Sb", 0.875, 0.875, 0.332], ["Ga", 0.0, 0.0, 0.2846], ["Ga", 0.25, 0.25, 0.2846], ["Ga", 0.0, 0.5, 0.2846], ["Ga", 0.25, 0.75, 0.2846], ["Ga", 0.5, 0.0, 0.2846], ["Ga", 0.75, 0.25, 0.2846], ["Ga", 0.5, 0.5, 0.2846], ["Ga", 0.75, 0.75, 0.2846], ["Sb", 0.125, 0.375, 0.2371], ["Sb", 0.375, 0.125, 0.2371], ["Sb", 0.125, 0.875, 0.2371], ["Sb", 0.375, 0.625, 0.2371], ["Sb", 0.625, 0.375, 0.2371], ["Sb", 0.875, 0.125, 0.2371], ["Sb", 0.625, 0.875, 0.2371], ["Sb", 0.875, 0.625, 0.2371], ["Ga", 0.0, 0.25, 0.1897], ["Ga", 0.25, 0.0, 0.1897], ["Ga", 0.0, 0.75, 0.1897], ["Ga", 0.25, 0.5, 0.1897], ["Ga", 0.5, 0.25, 0.1897], ["Ga", 0.75, 0.0, 0.1897], ["Ga", 0.5, 0.75, 0.1897], ["Ga", 0.75, 0.5, 0.1897], ["Sb", 0.125, 0.125, 0.1423], ["Sb", 0.375, 0.375, 0.1423], ["Sb", 0.125, 0.625, 0.1423], ["Sb", 0.375, 0.875, 0.1423], ["Sb", 0.625, 0.125, 0.1423], ["Sb", 0.875, 0.375, 0.1423], ["Sb", 0.625, 0.625, 0.1423], ["Sb", 0.875, 0.875, 0.1423], ["Ga", 0.9989, 0.0029, 0.096], ["Ga", 0.2407, 0.2615, 0.093], ["Ga", 0.0023, 0.501, 0.0907], ["Ga", 0.2526, 0.7505, 0.0925], ["Ga", 0.5004, 0.0008, 0.0921], ["Ga", 0.7458, 0.2559, 0.0937], ["Ga", 0.5002, 0.5027, 0.095], ["Ga", 0.7485, 0.7549, 0.0935], ["Sb", 0.131, 0.3878, 0.0377], ["Sb", 0.3798, 0.1471, 0.047], ["Sb", 0.1307, 0.8922, 0.0468], ["Sb", 0.3871, 0.627, 0.0442], ["Sb", 0.6305, 0.3946, 0.044], ["Sb", 0.8763, 0.129, 0.0489], ["Sb", 0.6277, 0.8747, 0.0415], ["Sb", 0.8826, 0.646, 0.0431], ["Ga", 0.0087, 0.2337, 0.9971], ["Ga", 0.2425, 0.0408, 0.9995], ["Ga", 0.9808, 0.8037, 0.9966], ["Ga", 0.2926, 0.5042, 0.9866], ["Ga", 0.4773, 0.3005, 0.9977], ["Ga", 0.7729, 0.9937, 0.9981], ["Ga", 0.5296, 0.7228, 0.9908], ["Ga", 0.738, 0.5476, 0.9964], ["O", 0.3054, 0.3435, 0.7821], ["Zr", 0.798, 0.2629, 0.8268], ["O", 0.1653, 0.7011, 0.7759], ["Y", 0.5581, 0.5547, 0.7086], ["O", 0.9148, 0.1629, 0.8114], ["O", 0.2528, 0.0014, 0.8145], ["Y", 0.6587, 0.0253, 0.648], ["Zr", 0.6722, 0.543, 0.9026], ["Y", 0.2533, 0.5216, 0.7743], ["Y", 0.7281, 0.2494, 0.9358], ["Y", 0.2207, 0.01, 0.5344], ["O", 0.4911, 0.9538, 0.6561], ["O", 0.2436, 0.7496, 0.6469], ["O", 0.3523, 0.9077, 0.4937], ["O", 0.3966, 0.2047, 0.7274], ["Y", 0.9994, 0.5021, 0.5878], ["O", 0.1858, 0.7848, 0.5232], ["O", 0.5625, 0.2222, 0.9607], ["O", 0.182, 0.1917, 0.519], ["Y", 0.457, 0.2915, 0.6624], ["O", 0.0567, 0.1524, 0.6009], ["O", 0.2507, 0.983, 0.7044], ["O", 0.6669, 0.704, 0.6693], ["O", 0.5519, 0.776, 0.8191], ["Y", 0.9264, 0.2177, 0.655], ["O", 0.7185, 0.818, 0.884], ["Y", 0.9847, 0.2519, 0.7538], ["O", 0.6401, 0.6711, 0.7597], ["Zr", 0.7214, 0.2996, 0.5963], ["Y", 0.4967, 0.191, 0.5514], ["O", 0.075, 0.166, 0.6985], ["O", 0.6615, 0.2108, 0.792], ["Y", 0.0241, 0.5088, 0.7079], ["O", 0.8917, 0.3569, 0.5009], ["O", 0.847, 0.1693, 0.7207], ["O", 0.5214, 0.0037, 0.7769], ["Zr", 0.2586, 0.7533, 0.5832], ["O", 0.9193, 0.7145, 0.8269], ["O", 0.9015, 0.6983, 0.6655], ["O", 0.686, 0.2499, 0.5341], ["O", 0.8883, 0.3243, 0.5923], ["O", 0.418, 0.3397, 0.5897], ["Y", 0.4868, 0.3191, 0.7737], ["O", 0.7476, 0.2745, 0.6574], ["O", 0.6319, 0.626, 0.9672], ["Y", 0.0381, 0.9946, 0.9365], ["O", 0.0997, 0.6821, 0.588], ["Y", 0.2615, 0.7962, 0.8236], ["Zr", 0.009, 0.7769, 0.7736], ["O", 0.9415, 0.986, 0.882], ["O", 0.1267, 0.4045, 0.9275], ["Y", 0.8075, 0.0097, 0.7553], ["O", 0.3866, 0.168, 0.916], ["O", 0.4442, 0.5072, 0.7572], ["Y", 0.5019, 0.0576, 0.9469], ["O", 0.2679, 0.602, 0.9456], ["O", 0.6301, 0.388, 0.9087], ["Y", 0.0501, 0.7739, 0.6458], ["O", 0.9354, 0.8391, 0.5914], ["O", 0.8457, 0.6194, 0.5738], ["Zr", 0.5869, 0.084, 0.8238], ["Zr", 0.0878, 0.9978, 0.7088], ["Y", 0.7821, 0.7412, 0.6179], ["O", 0.1387, 0.1871, 0.7843], ["O", 0.5824, 0.3497, 0.7135], ["O", 0.5244, 0.5063, 0.5259], ["O", 0.084, 0.8208, 0.7136], ["O", 0.451, 0.7216, 0.7023], ["O", 0.078, 0.8559, 0.8223], ["Y", 0.0701, 0.0401, 0.8277], ["Zr", 0.4774, 0.5035, 0.5892], ["O", 0.1864, 0.7165, 0.8797], ["O", 0.7405, 0.5035, 0.7102], ["Y", 0.2329, 0.2668, 0.9297], ["O", 0.8928, 0.8477, 0.4935], ["O", 0.3297, 0.6097, 0.8267], ["Y", 0.2011, 0.5364, 0.8844], ["O", 0.338, 0.5979, 0.5887], ["Zr", 0.2035, 0.2986, 0.8266], ["Y", 0.2291, 0.2647, 0.7157], ["Y", 0.6881, 0.5803, 0.5439], ["O", 0.5299, 0.4119, 0.8298], ["O", 0.6808, 0.7475, 0.5177], ["Y", 0.0152, 0.2489, 0.545], ["Y", 0.2646, 0.7615, 0.7175], ["Y", 0.9155, 0.5314, 0.8248], ["O", 0.5406, 0.6209, 0.8853], ["O", 0.0128, 0.5618, 0.5204], ["O", 0.8013, 0.5011, 0.9472], ["Y", 0.3313, 0.0001, 0.6344], ["O", 0.1263, 0.1373, 0.9723], ["O", 0.4102, 0.8291, 0.5857], ["Y", 0.5168, 0.7758, 0.6431], ["O", 0.1618, 0.9479, 0.8955], ["Y", 0.9543, 0.4298, 0.9213], ["Y", 0.353, 0.0373, 0.7615], ["Y", 0.2718, 0.799, 0.932], ["Y", 0.3101, 0.0351, 0.8773], ["O", 0.7462, 0.5809, 0.8481], ["Y", 0.5614, 0.8569, 0.55], ["O", 0.1279, 0.4428, 0.8259], ["O", 0.5365, 0.0238, 0.5226], ["O", 0.081, 0.5285, 0.6455], ["O", 0.3215, 0.1677, 0.6488], ["O", 0.1136, 0.3697, 0.5721], ["O", 0.5512, 0.0045, 0.8839], ["Y", 0.2488, 0.2612, 0.5978], ["O", 0.7158, 0.1734, 0.8742], ["O", 0.0203, 0.0215, 0.5315], ["O", 0.341, 0.1043, 0.5699], ["O", 0.9105, 0.2675, 0.9547], ["O", 0.893, 0.9201, 0.9763], ["O", 0.5841, 0.1872, 0.6117], ["O", 0.3028, 0.365, 0.8756], ["O", 0.1147, 0.389, 0.7406], ["Y", 0.5055, 0.5862, 0.8167], ["O", 0.1723, 0.1745, 0.8717], ["O", 0.0235, 0.9601, 0.6539], ["O", 0.3601, 0.8487, 0.7647], ["O", 0.9471, 0.6136, 0.7562], ["Y", 0.2611, 0.5381, 0.6504], ["O", 0.0073, 0.5733, 0.8835], ["O", 0.0629, 0.8085, 0.9484], ["Zr", 0.9725, 0.0038, 0.5963], ["O", 0.659, 0.8797, 0.6048], ["O", 0.7102, 0.057, 0.9512], ["O", 0.5799, 0.656, 0.588], ["O", 0.6958, 0.9609, 0.7072], ["O", 0.1957, 0.9208, 0.5917], ["O", 0.8405, 0.3639, 0.7772], ["O", 0.3913, 0.3208, 0.4993], ["Zr", 0.7551, 0.345, 0.7163], ["Y", 0.7914, 0.6783, 0.7196], ["O", 0.7271, 0.9792, 0.8179], ["Y", 0.7418, 0.7605, 0.8204], ["O", 0.2746, 0.3637, 0.6609], ["O", 0.3624, 0.8578, 0.8772], ["O", 0.3644, 0.3732, 0.9694], ["O", 0.8391, 0.077, 0.6162], ["O", 0.4521, 0.1827, 0.8297], ["Y", 0.0208, 0.7648, 0.8801], ["Y", 0.0002, 0.735, 0.5368], ["O", 0.8412, 0.8208, 0.7606], ["O", 0.6496, 0.4406, 0.5911], ["O", 0.321, 0.9807, 0.9566], ["O", 0.8671, 0.3766, 0.8656], ["Y", 0.5341, 0.8064, 0.8862], ["O", 0.2234, 0.5845, 0.7116], ["O", 0.4641, 0.4922, 0.6521], ["Y", 0.764, 0.9867, 0.8875], ["Y", 0.5362, 0.8278, 0.7531], ["Y", 0.4751, 0.3142, 0.881], ["O", 0.4626, 0.8006, 0.9504], ["O", 0.9991, 0.988, 0.7608], ["O", 0.923, 0.3638, 0.6957]]}, "structure_after_r2scan": {"lattice_angstrom": [[12.272, 0.0, 0.0], [0.0, 12.272, 0.0], [0.0, 0.0, 32.344]], "sites_fractional": [["Ga", 0.9647, 0.9641, 0.4797], ["Ga", 0.2598, 0.2518, 0.4784], ["Ga", 0.9699, 0.4633, 0.4774], ["Ga", 0.2615, 0.7811, 0.474], ["Ga", 0.4683, 0.9797, 0.4731], ["Ga", 0.761, 0.2677, 0.4856], ["Ga", 0.4601, 0.4376, 0.48], ["Ga", 0.7643, 0.7721, 0.4722], ["Sb", 0.1245, 0.3713, 0.4308], ["Sb", 0.3685, 0.123, 0.4259], ["Sb", 0.1163, 0.8782, 0.4262], ["Sb", 0.3697, 0.6143, 0.4356], ["Sb", 0.6241, 0.3692, 0.431], ["Sb", 0.8635, 0.1188, 0.435], ["Sb", 0.6183, 0.875, 0.4264], ["Sb", 0.8649, 0.6123, 0.429], ["Ga", 0.9974, 0.2433, 0.3835], ["Ga", 0.246, 0.9976, 0.3785], ["Ga", 0.9945, 0.7423, 0.381], ["Ga", 0.2465, 0.5011, 0.3819], ["Ga", 0.501, 0.2469, 0.3805], ["Ga", 0.7468, 0.0011, 0.3805], ["Ga", 0.4943, 0.7389, 0.3822], ["Ga", 0.742, 0.4949, 0.3795], ["Sb", 0.125, 0.125, 0.332], ["Sb", 0.375, 0.375, 0.332], ["Sb", 0.125, 0.625, 0.332], ["Sb", 0.375, 0.875, 0.332], ["Sb", 0.625, 0.125, 0.332], ["Sb", 0.875, 0.375, 0.332], ["Sb", 0.625, 0.625, 0.332], ["Sb", 0.875, 0.875, 0.332], ["Ga", 0.0, 0.0, 0.2846], ["Ga", 0.25, 0.25, 0.2846], ["Ga", 0.0, 0.5, 0.2846], ["Ga", 0.25, 0.75, 0.2846], ["Ga", 0.5, 0.0, 0.2846], ["Ga", 0.75, 0.25, 0.2846], ["Ga", 0.5, 0.5, 0.2846], ["Ga", 0.75, 0.75, 0.2846], ["Sb", 0.125, 0.375, 0.2371], ["Sb", 0.375, 0.125, 0.2371], ["Sb", 0.125, 0.875, 0.2371], ["Sb", 0.375, 0.625, 0.2371], ["Sb", 0.625, 0.375, 0.2371], ["Sb", 0.875, 0.125, 0.2371], ["Sb", 0.625, 0.875, 0.2371], ["Sb", 0.875, 0.625, 0.2371], ["Ga", 0.0, 0.25, 0.1897], ["Ga", 0.25, 0.0, 0.1897], ["Ga", 0.0, 0.75, 0.1897], ["Ga", 0.25, 0.5, 0.1897], ["Ga", 0.5, 0.25, 0.1897], ["Ga", 0.75, 0.0, 0.1897], ["Ga", 0.5, 0.75, 0.1897], ["Ga", 0.75, 0.5, 0.1897], ["Sb", 0.125, 0.125, 0.1423], ["Sb", 0.375, 0.375, 0.1423], ["Sb", 0.125, 0.625, 0.1423], ["Sb", 0.375, 0.875, 0.1423], ["Sb", 0.625, 0.125, 0.1423], ["Sb", 0.875, 0.375, 0.1423], ["Sb", 0.625, 0.625, 0.1423], ["Sb", 0.875, 0.875, 0.1423], ["Ga", 0.0011, 0.0, 0.0959], ["Ga", 0.2413, 0.2598, 0.0933], ["Ga", 0.0031, 0.4992, 0.0907], ["Ga", 0.2553, 0.7473, 0.0922], ["Ga", 0.5018, 0.9984, 0.092], ["Ga", 0.747, 0.2542, 0.0933], ["Ga", 0.501, 0.5014, 0.0948], ["Ga", 0.7492, 0.7532, 0.0934], ["Sb", 0.1287, 0.3811, 0.0377], ["Sb", 0.3784, 0.1419, 0.0481], ["Sb", 0.1323, 0.8864, 0.0471], ["Sb", 0.3843, 0.6197, 0.0433], ["Sb", 0.6288, 0.389, 0.044], ["Sb", 0.8752, 0.1229, 0.049], ["Sb", 0.6253, 0.8689, 0.0413], ["Sb", 0.8816, 0.6403, 0.0434], ["Ga", 0.0096, 0.2235, 0.9972], ["Ga", 0.2443, 0.0328, 0.9999], ["Ga", 0.9827, 0.7955, 0.9979], ["Ga", 0.288, 0.4905, 0.9863], ["Ga", 0.4773, 0.2893, 0.9979], ["Ga", 0.7737, 0.9849, 0.9985], ["Ga", 0.5293, 0.7126, 0.9906], ["Ga", 0.738, 0.5383, 0.9967], ["O", 0.3043, 0.33, 0.7825], ["Zr", 0.7984, 0.2489, 0.8269], ["O", 0.1654, 0.6861, 0.7763], ["Y", 0.558, 0.54, 0.7091], ["O", 0.9163, 0.1492, 0.8126], ["O", 0.2516, 0.9848, 0.8148], ["Y", 0.6543, 0.0082, 0.6485], ["Zr", 0.6726, 0.5281, 0.9027], ["Y", 0.2522, 0.5066, 0.7739], ["Y", 0.7287, 0.2353, 0.9357], ["Y", 0.2183, 0.997, 0.5347], ["O", 0.487, 0.9372, 0.6568], ["O", 0.2405, 0.7345, 0.6469], ["O", 0.347, 0.9001, 0.4933], ["O", 0.3958, 0.1886, 0.7283], ["Y", 0.9981, 0.4849, 0.5875], ["O", 0.1832, 0.7725, 0.5234], ["O", 0.5641, 0.2069, 0.9628], ["O", 0.1796, 0.1781, 0.5182], ["Y", 0.4566, 0.2778, 0.6625], ["O", 0.0503, 0.1352, 0.6016], ["O", 0.2476, 0.9679, 0.7044], ["O", 0.6639, 0.6868, 0.6697], ["O", 0.5505, 0.7578, 0.8192], ["Y", 0.9236, 0.2008, 0.6552], ["O", 0.719, 0.8036, 0.8832], ["Y", 0.984, 0.2345, 0.7537], ["O", 0.6415, 0.6576, 0.7595], ["Zr", 0.7199, 0.283, 0.5961], ["Y", 0.4949, 0.177, 0.5518], ["O", 0.0735, 0.1504, 0.6979], ["O", 0.6603, 0.1978, 0.7922], ["Y", 0.0219, 0.4906, 0.7074], ["O", 0.8914, 0.343, 0.5008], ["O", 0.8448, 0.152, 0.7205], ["O", 0.5186, 0.9876, 0.7777], ["Zr", 0.2562, 0.7395, 0.5832], ["O", 0.9206, 0.697, 0.8269], ["O", 0.8982, 0.6792, 0.664], ["O", 0.6833, 0.2348, 0.5337], ["O", 0.8854, 0.3078, 0.592], ["O", 0.4164, 0.3259, 0.5902], ["Y", 0.4848, 0.3048, 0.7739], ["O", 0.7445, 0.2616, 0.6576], ["O", 0.6324, 0.6164, 0.9677], ["Y", 0.0382, 0.9825, 0.9369], ["O", 0.0975, 0.6672, 0.5881], ["Y", 0.2592, 0.7839, 0.8237], ["Zr", 0.0088, 0.7583, 0.7738], ["O", 0.9424, 0.967, 0.8824], ["O", 0.1274, 0.3927, 0.9293], ["Y", 0.8062, 0.9924, 0.755], ["O", 0.3871, 0.1556, 0.9161], ["O", 0.4424, 0.4943, 0.7578], ["Y", 0.5023, 0.0445, 0.9467], ["O", 0.2685, 0.5897, 0.9454], ["O", 0.6283, 0.3733, 0.9096], ["Y", 0.0454, 0.759, 0.6456], ["O", 0.9307, 0.8233, 0.5913], ["O", 0.845, 0.6045, 0.5716], ["Zr", 0.5867, 0.0702, 0.8235], ["Zr", 0.0846, 0.9821, 0.7082], ["Y", 0.7762, 0.7217, 0.617], ["O", 0.1402, 0.1713, 0.784], ["O", 0.5804, 0.3359, 0.7141], ["O", 0.5204, 0.4969, 0.5262], ["O", 0.0803, 0.805, 0.7137], ["O", 0.4493, 0.7063, 0.7026], ["O", 0.0762, 0.842, 0.8224], ["Y", 0.0691, 0.0265, 0.8271], ["Zr", 0.4775, 0.4889, 0.5896], ["O", 0.1853, 0.7048, 0.8801], ["O", 0.7406, 0.4881, 0.711], ["Y", 0.2327, 0.254, 0.9294], ["O", 0.8918, 0.8355, 0.4939], ["O", 0.3259, 0.5914, 0.828], ["Y", 0.2008, 0.5242, 0.8843], ["O", 0.3391, 0.585, 0.5896], ["Zr", 0.2013, 0.2847, 0.8264], ["Y", 0.2283, 0.2471, 0.7153], ["Y", 0.6865, 0.5643, 0.5423], ["O", 0.5288, 0.3973, 0.83], ["O", 0.679, 0.7331, 0.517], ["Y", 0.0133, 0.2312, 0.5451], ["Y", 0.2623, 0.7468, 0.7173], ["Y", 0.9201, 0.514, 0.8248], ["O", 0.5411, 0.6062, 0.8859], ["O", 0.0154, 0.5451, 0.5208], ["O", 0.801, 0.489, 0.9478], ["Y", 0.3285, 0.9866, 0.6348], ["O", 0.1267, 0.1274, 0.9725], ["O", 0.4099, 0.8121, 0.5851], ["Y", 0.5138, 0.7589, 0.6431], ["O", 0.1659, 0.9347, 0.8979], ["Y", 0.9549, 0.4174, 0.9217], ["Y", 0.3511, 0.0215, 0.7614], ["Y", 0.2723, 0.7877, 0.9317], ["Y", 0.3109, 0.0224, 0.8768], ["O", 0.7481, 0.5651, 0.8487], ["Y", 0.5605, 0.8413, 0.5501], ["O", 0.1211, 0.4267, 0.8262], ["O", 0.5335, 0.0094, 0.5239], ["O", 0.0801, 0.5103, 0.6452], ["O", 0.3188, 0.1537, 0.6501], ["O", 0.1112, 0.3517, 0.5731], ["O", 0.5525, 0.9908, 0.8837], ["Y", 0.2481, 0.2481, 0.5987], ["O", 0.7159, 0.1595, 0.874], ["O", 0.0154, 0.0118, 0.5319], ["O", 0.3376, 0.0923, 0.5707], ["O", 0.911, 0.2546, 0.9546], ["O", 0.8951, 0.9113, 0.9782], ["O", 0.5812, 0.1722, 0.6119], ["O", 0.3008, 0.3513, 0.8753], ["O", 0.1135, 0.3723, 0.7403], ["Y", 0.5014, 0.5712, 0.8175], ["O", 0.1723, 0.1607, 0.8715], ["O", 0.0164, 0.9449, 0.6538], ["O", 0.3581, 0.8333, 0.7648], ["O", 0.9476, 0.5975, 0.7559], ["Y", 0.2591, 0.5238, 0.6504], ["O", 0.0079, 0.5598, 0.8842], ["O", 0.0608, 0.7961, 0.9488], ["Zr", 0.9645, 0.9887, 0.5963], ["O", 0.6554, 0.8631, 0.6057], ["O", 0.7134, 0.0445, 0.9506], ["O", 0.5849, 0.6414, 0.5882], ["O", 0.6926, 0.9419, 0.7076], ["O", 0.1965, 0.9061, 0.5921], ["O", 0.8415, 0.348, 0.7772], ["O", 0.3887, 0.3125, 0.4994], ["Zr", 0.7534, 0.3292, 0.7165], ["Y", 0.7908, 0.6631, 0.7192], ["O", 0.7264, 0.9663, 0.8174], ["Y", 0.7418, 0.7406, 0.8201], ["O", 0.2753, 0.3498, 0.6616], ["O", 0.3629, 0.8451, 0.8768], ["O", 0.3631, 0.3606, 0.9697], ["O", 0.8312, 0.0615, 0.6162], ["O", 0.4514, 0.168, 0.8301], ["Y", 0.0192, 0.7519, 0.8805], ["Y", 0.9949, 0.7179, 0.5373], ["O", 0.8422, 0.8049, 0.7609], ["O", 0.6476, 0.4238, 0.5898], ["O", 0.3258, 0.9696, 0.9587], ["O", 0.8678, 0.3614, 0.8661], ["Y", 0.5345, 0.7929, 0.8857], ["O", 0.2213, 0.5698, 0.7114], ["O", 0.4648, 0.478, 0.6523], ["Y", 0.7644, 0.9727, 0.8865], ["Y", 0.5349, 0.8125, 0.753], ["Y", 0.4737, 0.3004, 0.8808], ["O", 0.4629, 0.7885, 0.9498], ["O", 0.9984, 0.9788, 0.7605], ["O", 0.9218, 0.3458, 0.6957]]}, "definitions": "The barrier for holes is the channel's valence edge less the insulator's, and that for electrons is the insulator's conduction edge less the channel's. By our own rule, the glass's valence edge passes over one filled level for every 20 anions, which in oxides usually puts it 0.2 to 0.7 eV under the highest, and with nitrogen can put it further. Its conduction edge passes over up to as many empty levels that are spread over fewer than ten atoms.", "run_times": ["r²SCAN and HSE06 on the channel's crystal in our DFT code (8 atoms): 64 s on 16 vCPUs (AMD EPYC).", "melt, quench and vibrations of the glass with PET-MAD, 6 runs (104 atoms): 812 to 2,100 s each on 4 vCPUs (AMD EPYC, Intel Xeon).", "r²SCAN relaxation of the glass in our DFT code, 6 runs (104 atoms): 89 to 534 s each on 16 vCPUs (AMD EPYC).", "levels of the glass in our DFT code, once with HSE06 and twice with dielectric-dependent PBE0, 6 runs (104 atoms): 220 to 393 s each on 16 vCPUs (AMD EPYC).", "melt and quench of the insulator on the channel with PET-MAD, 10 runs (243 atoms): 557 to 1,540 s each on 16 vCPUs (AMD EPYC, Intel Xeon).", "r²SCAN relaxation of the stack in our DFT code, 10 runs (243 atoms): 307 to 1,612 s each on 16 vCPUs (AMD EPYC, Intel Xeon)."]}